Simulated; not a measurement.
{"series": "Exchange of Me in HfCp2Me2 with a co-reactant, in the gas", "what_changes": "the co-reactant", "about": "These values are gathered from the members' own records, and the series may have further members that aren't given here. A pair of members is compared in the methods that have both. The methods disagree on it if two put it in opposite orders, each by more than any stated margin, and it's otherwise too close to tell if one is within that margin. Signs are counted likewise. A percentage is null where the mean size is within the margin. Agreement between methods doesn't show that they're right.", "quantities": [{"quantity": "the reaction's enthalpy at 298 K, in kJ/mol", "methods_and_checks": ["Single points, in Gaussian bases, on PBE0-D3(BJ) structures, with shared vibrational and spin–orbit terms. CCSD(T) is in a triple-zeta basis, with MP2's correction to quadruple zeta. A member may never have been made. The check that follows covers only the members that are marked as within it. On 30 measured exchange enthalpies (nearly all the mean, per ligand, of replacing all of a centre's halides, methyls or hydrides with HF or water), ωB97M-V is off by a mean of 5 kJ/mol (11%), and passes the marks that were set beforehand."], "members": [{"member": "HF, which leaves F on the centre and gives H–Me", "note": "It's within the check.", "ωB97M-V": -212.1, "PBE0-D3(BJ)": -207.1, "r²SCAN-D4": -222.8, "ωB97M(2)": -211.1, "CCSD(T)": -215.7}, {"member": "NH3, which leaves NH2 on the centre and gives H–Me", "ωB97M-V": -105.0, "PBE0-D3(BJ)": -104.0, "r²SCAN-D4": -111.2, "ωB97M(2)": -108.9, "CCSD(T)": -111.5}, {"member": "H2O, which leaves OH on the centre and gives H–Me", "ωB97M-V": -153.3, "PBE0-D3(BJ)": -149.5, "r²SCAN-D4": -162.0, "ωB97M(2)": -155.2, "CCSD(T)": -159.4}], "agreement": {"margin": 4.0, "all methods": {"on_each_member's_sign": {"agree": 3, "disagree": 0}, "on_each_pair's_order": {"agree": 3, "disagree": 0}}, "PBE0-D3(BJ) against ωB97M-V": {"on_each_member's_sign": {"agree": 3, "disagree": 0}, "on_each_pair's_order": {"agree": 3, "disagree": 0}, "mean_difference": 3.27, "mean_absolute_difference_as_percent_of_the_mean_size": 2.1, "mean_absolute_difference_in_changes_between_members_as_percent_of_their_mean_size": 3.7}, "r²SCAN-D4 against ωB97M-V": {"on_each_member's_sign": {"agree": 3, "disagree": 0}, "on_each_pair's_order": {"agree": 3, "disagree": 0}, "mean_difference": -8.53, "mean_absolute_difference_as_percent_of_the_mean_size": 5.4, "mean_absolute_difference_in_changes_between_members_as_percent_of_their_mean_size": 4.2}, "ωB97M(2) against ωB97M-V": {"on_each_member's_sign": {"agree": 3, "disagree": 0}, "on_each_pair's_order": {"agree": 3, "disagree": 0}, "mean_difference": -1.6, "mean_absolute_difference_as_percent_of_the_mean_size": 1.4, "mean_absolute_difference_in_changes_between_members_as_percent_of_their_mean_size": 4.6}, "CCSD(T) against ωB97M-V": {"on_each_member's_sign": {"agree": 3, "disagree": 0}, "on_each_pair's_order": {"agree": 3, "disagree": 0}, "mean_difference": -5.4, "mean_absolute_difference_as_percent_of_the_mean_size": 3.4, "mean_absolute_difference_in_changes_between_members_as_percent_of_their_mean_size": 2.7}}}, {"quantity": "the saddle point's enthalpy over the separate reactants at 298 K, in kJ/mol", "methods_and_checks": ["Single points, in Gaussian bases, on PBE0-D3(BJ) structures, with shared vibrational and spin–orbit terms. CCSD(T) is in a triple-zeta basis, with MP2's correction to quadruple zeta. A member may never have been made. The check that follows covers only the members that are marked as within it. A check on 9 measured activation energies (of β-hydride elimination from alkyls of B, Al and Ga, and of the decay of SiH4, Si2H6 and GeH4) missed its marks, as only 5 gave a saddle in PBE0. With ωB97M-V added for such saddles, 9 of the same cases give one, and ωB97M-V is off by a mean of 10 kJ/mol (6.3%), and most on Si2H6, whose saddle lies under its products. Its changes between like molecules are 83% off, and too few are clear for a verdict. Any complex of the two reactants isn't calculated here. Where a Lewis acid meets a base such as NH3 or H2O, the barrier from their complex can be higher by 100 kJ/mol or more."], "members": [{"member": "HF, which leaves F on the centre and gives H–Me", "note": "The saddle lies below the separate reactants, which first bind to each other.", "ωB97M-V": -0.4, "PBE0-D3(BJ)": -1.4, "r²SCAN-D4": -10.2, "ωB97M(2)": 2.4, "CCSD(T)": 5.1}, {"member": "NH3, which leaves NH2 on the centre and gives H–Me", "ωB97M-V": 81.1, "PBE0-D3(BJ)": 70.8, "r²SCAN-D4": 68.7, "ωB97M(2)": 79.5, "CCSD(T)": 76.9}, {"member": "H2O, which leaves OH on the centre and gives H–Me", "ωB97M-V": 38.5, "PBE0-D3(BJ)": 33.2, "r²SCAN-D4": 25.5, "ωB97M(2)": 37.1, "CCSD(T)": 35.5}], "agreement": {"margin": 4.0, "all methods": {"on_each_member's_sign": {"agree": 2, "disagree": 1}, "on_each_pair's_order": {"agree": 3, "disagree": 0}}, "PBE0-D3(BJ) against ωB97M-V": {"on_each_member's_sign": {"agree": 2, "disagree": 0, "too_close_to_tell": 1}, "on_each_pair's_order": {"agree": 3, "disagree": 0}, "mean_difference": -5.53, "mean_absolute_difference_as_percent_of_the_mean_size": 13.8, "mean_absolute_difference_in_changes_between_members_as_percent_of_their_mean_size": 11.4}, "r²SCAN-D4 against ωB97M-V": {"on_each_member's_sign": {"agree": 2, "disagree": 0, "too_close_to_tell": 1}, "on_each_pair's_order": {"agree": 3, "disagree": 0}, "mean_difference": -11.7, "mean_absolute_difference_as_percent_of_the_mean_size": 29.3, "mean_absolute_difference_in_changes_between_members_as_percent_of_their_mean_size": 3.9}, "ωB97M(2) against ωB97M-V": {"on_each_member's_sign": {"agree": 2, "disagree": 0, "too_close_to_tell": 1}, "on_each_pair's_order": {"agree": 3, "disagree": 0}, "mean_difference": -0.0667, "mean_absolute_difference_as_percent_of_the_mean_size": 4.8, "mean_absolute_difference_in_changes_between_members_as_percent_of_their_mean_size": 5.4}, "CCSD(T) against ωB97M-V": {"on_each_member's_sign": {"agree": 2, "disagree": 0, "too_close_to_tell": 1}, "on_each_pair's_order": {"agree": 3, "disagree": 0}, "mean_difference": -0.567, "mean_absolute_difference_as_percent_of_the_mean_size": 10.6, "mean_absolute_difference_in_changes_between_members_as_percent_of_their_mean_size": 11.9}}}]}